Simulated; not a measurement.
{"formula": "AgAlTeS", "space_group": "I2_12_12_1", "property": "phonon spectrum", "method": {"name": "harmonic phonons by finite displacements in r²SCAN+rVV10", "program": "Our DFT code for the forces and phonopy 4.13 for the dynamical matrices, with our own scripts for the force constants, their interpolation and the sums", "known_error": "In our tests of r²SCAN, 11 of 136 crystals with a measured structure had an imaginary mode, and in 7 crystals whose lowest mode was at 20i to 73i cm⁻¹, VASP's lay within 9 cm⁻¹ of it. Those tests had phonopy's usual interpolation, and not this one, which hasn't been tested against measurement. It's least sure for the softest sound waves, which it can make too stiff or too soft, above all in layers, chains or molecules."}, "notes": ["The force constants are from frozen waves at 5 distinct wavevectors, on a superlattice that is at least 11 Å across.", "The LO–TO splitting is from Born charges and ε∞ found by perturbation theory in our DFT code with r²SCAN.", "The optical frequencies at Γ are without the shift of the longitudinal modes.", "The zone's boundary is listed only where a wave doubles the cell.", "A negative frequency is an imaginary one.", "Wavevectors q are in the reciprocal axes of the conventional cell.", "The values leave out spin–orbit coupling.", "The remaining notes are on the crystal's structure and ground state.", "r²SCAN+rVV10 puts Cu's and Ag's filled d levels too high, so such a compound's gap is typically 0.6 to 1.1 eV too narrow, and can close."], "caution": "Some of these results are doubtful; see the notes after them.", "structure": {"cell": {"a": 5.844, "b": 6.264, "c": 11.018}, "sites": [["Ag", "4c", 0, 0.25, 0.0933], ["Al", "4c", 0, 0.25, 0.6125], ["Te", "4a", 0.2596, 0, 0.25], ["S", "4b", 0.25, 0.5547, 0]], "relaxed_in": "r²SCAN+rVV10", "starting_structure": "a calculated one from the Open Quantum Materials Database"}, "values": {"has_imaginary_modes": true, "most_imaginary_frequency_cm-1": -12, "most_imaginary_at": "Γ", "highest_frequency_cm-1": 455, "optical_frequencies_at_gamma_cm-1": [-12, 36, 54, 60, 81, 94, 135, 135, 136, 145, 178, 192, 200, 238, 255, 320, 337, 368, 394, 414, 422], "highest_longitudinal_frequency_at_gamma_cm-1": 455, "frequencies_at_zone_boundary_cm-1": {"q = (0, 0, 1)": [20, 36, 39, 41, 47, 52, 73, 112, 112, 118, 121, 133, 137, 182, 182, 185, 238, 258, 310, 361, 364, 420, 428, 431], "q = (0, 1/2, 1/2)": [23, 30, 42, 46, 56, 61, 69, 102, 112, 113, 128, 136, 145, 167, 172, 202, 236, 257, 332, 342, 363, 401, 424, 433], "q = (1/2, 1/2, 0)": [26, 26, 38, 38, 47, 48, 79, 87, 110, 119, 134, 135, 153, 167, 189, 195, 241, 253, 330, 338, 383, 397, 423, 431], "q = (1/2, 0, 1/2)": [29, 32, 38, 44, 56, 63, 84, 86, 113, 116, 125, 138, 149, 161, 188, 191, 243, 251, 316, 359, 369, 384, 431, 435]}, "dispersion_cm-1": {"(ζ, 0, 0)": {"ζ = 0": [-12, 0, 0, 0, 36, 54, 60, 81, 99, 135, 135, 136, 145, 178, 196, 200, 238, 255, 320, 343, 368, 394, 414, 455], "ζ = 1/4*": [16, 25, 31, 35, 44, 62, 67, 83, 98, 129, 130, 139, 147, 165, 193, 199, 243, 250, 319, 348, 371, 383, 421, 450], "ζ = 1/2*": [29, 33, 39, 45, 55, 64, 76, 90, 106, 123, 124, 136, 153, 158, 189, 191, 241, 254, 317, 358, 368, 386, 427, 439], "ζ = 3/4*": [27, 33, 41, 44, 51, 56, 78, 93, 114, 121, 129, 134, 139, 175, 185, 187, 236, 258, 313, 361, 364, 411, 425, 432], "ζ = 1": [20, 36, 39, 41, 47, 52, 73, 112, 112, 118, 121, 133, 137, 182, 182, 185, 238, 258, 310, 361, 364, 420, 428, 431]}, "(0, ζ, 0)": {"ζ = 0": [-12, 0, 0, 0, 36, 54, 60, 82, 94, 135, 136, 136, 145, 181, 192, 200, 238, 255, 335, 337, 368, 394, 422, 436], "ζ = 1/4*": [13, 22, 27, 43, 50, 56, 64, 76, 97, 130, 130, 138, 146, 178, 180, 205, 236, 256, 337, 337, 367, 394, 423, 435], "ζ = 1/2*": [27, 32, 38, 50, 51, 62, 75, 97, 102, 121, 125, 137, 144, 172, 172, 201, 236, 259, 330, 343, 366, 400, 424, 433], "ζ = 3/4*": [26, 38, 40, 44, 50, 50, 77, 108, 113, 119, 123, 136, 137, 175, 176, 191, 238, 260, 317, 353, 366, 416, 423, 432], "ζ = 1": [20, 36, 39, 41, 47, 52, 73, 112, 112, 118, 121, 133, 137, 182, 182, 185, 238, 258, 310, 361, 364, 420, 428, 431]}, "(0, 0, ζ)": {"ζ = 0": [-12, 0, 0, 0, 36, 54, 61, 81, 94, 135, 135, 139, 145, 178, 192, 203, 246, 255, 320, 337, 368, 414, 422, 426], "ζ = 1/12*": [-12, 5, 7, 9, 36, 54, 61, 81, 94, 135, 135, 139, 144, 178, 191, 203, 246, 255, 320, 338, 368, 414, 422, 426], "ζ = 1/4*": [-10, 13, 18, 26, 37, 54, 63, 79, 97, 134, 134, 138, 142, 179, 190, 201, 244, 256, 317, 342, 367, 416, 422, 426], "ζ = 1/2*": [10, 23, 32, 39, 40, 54, 75, 77, 102, 132, 132, 136, 138, 181, 188, 194, 241, 257, 313, 352, 364, 419, 424, 427], "ζ = 3/4*": [18, 30, 40, 42, 43, 53, 73, 98, 108, 124, 128, 134, 137, 182, 186, 186, 239, 258, 310, 361, 362, 420, 427, 429], "ζ = 1": [20, 36, 39, 41, 47, 52, 73, 112, 112, 118, 121, 133, 137, 182, 182, 185, 238, 258, 310, 361, 364, 420, 428, 431]}}, "density_of_states": {"bin_width_cm-1": 25, "percent_of_modes": [2, 16, 8, 7, 7, 12, 5, 8, 1, 4, 4, 0, 2, 4, 5, 3, 4, 6, 0], "percent_imaginary": 0.1}, "mean_frequency_cm-1": null, "zero_point_energy_meV_per_atom": null, "vibrational_entropy_J_per_K_mol_atoms": null, "isochoric_heat_capacity_J_per_K_mol_atoms": null}, "ground_state": {"method": "r²SCAN+rVV10", "program": "our DFT code", "energy_above_hull_meV_per_atom": 66, "magnetic_order": "none"}, "notes_on_the_results": {"notes": ["For the interpolation, each force constant, apart from the dipoles' part, which is summed by Ewald's method, is shared among its pair's periodic images, with weights that fall as the seventh power of their distance, and the shares are then adjusted to meet Born and Huang's conditions of rotational invariance and zero stress. That leaves the modes at the superlattice's own wavevectors as they were calculated.", "There are imaginary modes at 1 of the 5 wavevectors that were calculated. The lowest calculated mode is 12i cm⁻¹ at Γ. It has 74% of its kinetic energy on Ag and 18% on Te. Ag moves furthest. So the crystal would probably distort at 0 K, unless zero-point motion prevents it. Heat can make such a structure stable, which harmonic phonons can't show.", "The sums over the modes don't count as values, since they need every mode to be real. With every imaginary mode taken as a real one of the same size, the sums over the zone give a mean frequency of 183 cm⁻¹, a zero-point energy of 34.0 meV per atom, and at 298 K an entropy of 37.5 and a heat capacity of 22.8 J/(K·mol of atoms). The lowest gap in the spectrum runs from 205 to 235 cm⁻¹.", "The dispersion's lines are in the reciprocal axes of the conventional cell, and run from Γ up to the wave that doubles the primitive cell. A point with * is interpolated, which is least sure for the lowest branches, and can make a real mode imaginary, or an imaginary one real. At ζ = 0 the longitudinal modes have their shift for that direction."]}, "run_times": {"this_property": ["Our DFT code, r²SCAN+rVV10 single point, 15 runs (8 atoms, 128 k-points): 18 to 26 s each on 4 vCPUs (AMD EPYC), summing to 5.7 min.", "Our DFT code, r²SCAN+rVV10 single point, 44 runs (16 atoms, 64 k-points): 10 to 19 s each on 16 vCPUs (AMD EPYC), summing to 11 min.", "Our DFT code, r²SCAN DFPT permittivity and Born charges with their ground state (8 atoms, 75 k-points, further k-points of its own for the field's response): 28 s on 16 vCPUs (AMD EPYC).", "phonopy, phonon spectrum and thermal properties from given force constants (8 atoms): 2 s on 4 vCPUs (AMD EPYC).", "phonopy, phonon spectrum and thermal properties from given force constants (8 atoms): 12 s on 1 vCPU (Intel Xeon).", "phonopy, phonon density of states from given force constants (8 atoms): 4 s on 1 vCPU (Intel Xeon).", "phonopy, phonon dispersion from given force constants (8 atoms): 1 s on 1 vCPU (Intel Xeon).", "Together these used 3.4 vCPU-hours."]}}